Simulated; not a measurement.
{"formula": "SeF", "space_group": "P1", "property": "spin–orbit splittings at the band edges", "method": {"name": "r²SCAN with spin–orbit coupling", "program": "dft", "known_error": "In our tests on 11 semiconductors with no atom heavier than tellurium, r²SCAN's split-off energies were typically 5% under the measured ones (in Carrier and Wei, arXiv:cond-mat/0403409), while its gaps are usually too narrow, and its spin splittings have had only one test against measurement (Sakano et al., arXiv:1205.3005)."}, "notes": ["The bands, and so the gap, were made self-consistent with spin–orbit coupling, with no atom moved.", "Coordinates of k are in the reciprocal axes of the conventional cell.", "The remaining notes are on the crystal's structure and ground state.", "The gap of a halide in r²SCAN+rVV10 is typically 25 to 35% too narrow, by our tests."], "values": {"r²SCAN_gap_without_the_coupling_eV": 1.42, "r²SCAN_gap_with_the_coupling_eV": 1.41, "valence_top_at": "near k = (0.49, 0.48, −0.09)", "conduction_bottom_at": "near k = (0.02, 0.03, −0.49)", "valence_spin_splitting_meV": 11, "valence_spin_splitting_coefficient_α_eV_Å": 0.21, "conduction_spin_splitting_meV": 16, "conduction_spin_splitting_coefficient_α_eV_Å": 0.24}, "structure": {"cell": {"a": 4.844, "b": 5.75, "c": 5.786, "alpha": 74.22, "beta": 86.77, "gamma": 73.21}, "sites": [["Se", "1a", 0, 0, 0], ["Se", "1a", 0.0685, 0.4179, 0.7613], ["Se", "1a", 0.4053, 0.3695, 0.4462], ["Se", "1a", 0.6375, 0.6387, 0.509], ["F", "1a", 0.1156, 0.1047, 0.2473], ["F", "1a", 0.3809, 0.8671, 0.9501], ["F", "1a", 0.6311, 0.2337, 0.015], ["F", "1a", 0.92, 0.9617, 0.7045]], "relaxed_in": "r²SCAN+rVV10", "starting_structure": "a calculated one from the Alexandria database"}, "ground_state": {"method": "r²SCAN+rVV10", "program": "dft", "energy_above_hull_meV_per_atom": 96, "magnetic_order": "none"}, "notes_on_the_results": {"notes": ["Without the coupling, neither edge is a threefold level that lies clear of the other bands, so no split-off energy is given.", "Spins at the valence edge: the band's two branches lie 11 meV apart. The edge lies 0.102 Å⁻¹ from the zone-boundary point k = (0.5, 0.5, 0), where time reversal makes them meet, and 3.3 meV higher than the band there. Near that point they part by 2αk, with a linear coefficient α of 0.21 eV Å roughly along [1 0 0] and next to nothing across it. The edge's offset is partly in a direction with less splitting, and parts the levels only as 0.027 Å⁻¹ would at the largest α. The spins keep mostly to one axis, roughly along [2 −1 2]. Their component along it makes up 96% of their squared length, with each direction of k weighted by its splitting squared. Rashba's pattern makes up 29% of the spins' squared length, with the same weights.", "Spins at the conduction edge: the band's two branches lie 16 meV apart. The edge lies 0.039 Å⁻¹ from the zone-boundary point k = (0, 0, 0.5), where time reversal makes them meet, and 3.2 meV lower than the band there. Near that point they part by 2αk, with a linear coefficient α of 0.24 eV Å roughly along [3 2 −1], 0.09 roughly along [1 −1 0], and next to nothing at right angles to both. The spins mix Rashba's pattern with a radial one. Their component along any one axis makes up at most 86% of their squared length, with each direction of k weighted by its splitting squared. Rashba's pattern makes up 77% of the spins' squared length, with the same weights.", "The remaining notes are on the crystal's structure and ground state.", "Another structure of this formula, one from Alexandria in space group P1 too but with its atoms arranged differently, lies 63 meV per atom below the crystal."]}, "run_times": {"this_property": ["r²SCAN single point (8 atoms, 72 k-points): 13 s on 4 vCPUs (Intel Xeon).", "r²SCAN single point (8 atoms, 280 k-points): 15 s on 16 vCPUs (Intel Xeon).", "r²SCAN single point with band energies (8 atoms, 72 k-points, bands at 216 k-points): 16 s on 16 vCPUs (Intel Xeon).", "r²SCAN single point with band energies, 2 runs (8 atoms, 72 k-points): 18 s (bands at 15 k-points) and 25 s (bands at 51 k-points) on 4 vCPUs (Intel Xeon).", "r²SCAN+SOC single point with band energies (8 atoms, 72 k-points, with a search for the band edges over many further k-points): 53 s on 16 vCPUs (Intel Xeon).", "Together these used 26 vCPU-minutes."]}}